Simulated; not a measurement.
{"formula": "MgAl2O4", "space_group": "Fd-3m", "property": "a dopant's or impurity's charge states, levels and formation energy", "of": {"defect": "Ru on Al's site"}, "series": ["Guests on Al's site in MgAl2O4 (Fd-3m)", "Ru on Al's site in different crystals"], "results": {"r²SCAN": {"method": {"name": "r²SCAN supercell at one k-point, searched from several starting structures in PBEsol, corrected for its size, and set against HSE06's band edges, with the energies of the states that are stable or nearly so from a larger supercell of 182 atoms", "program": "VASP 6.6.1 for the supercells and the alignment of the band edges, and our DFT code for the host's permittivities, gap in HSE06 and competing phases, with our own scripts for the search, the relaxations and the size correction", "known_error": "As it's run here, against 33 measured levels of 4d and 5d metals on a site (21 in Si or Ge), this method was 0.18 eV off on average, or 14% of the gap (35% at worst), and mostly too high, where guessing mid-gap is 26% off. Any that it didn't find in the gap (5) count as at its edge. That passed our mark. The tests of the method as it's run here weren't blind: the calculation, and our rules for which values count, were refined after results on those cases had been seen, though nothing was fitted to them. Formation energies were checked only for 8 interstitial 3d metals in Si, and were 0.43 eV (16%) from measured ones on average, and mostly too low.", "formation_energies": "They are VASP's, all lowered by 0.14 eV, which is our DFT code's difference from it on single points at a charge of 0, each with its own elements. That is because VASP's PAW files here are lighter."}, "values": {"host_band_gap_in_HSE06_eV": 7.18, "stable_charges": [2, 1, 0, -1], "further_charges_may_be_stable": true, "transition_levels": [{"charges": "+2/+1", "above_valence_band_eV": 1.58, "below_conduction_band_eV": 5.6}, {"charges": "+1/0", "above_valence_band_eV": 3.01, "below_conduction_band_eV": 4.17}, {"charges": "0/-1", "above_valence_band_eV": 4.53, "below_conduction_band_eV": 2.66}], "formation_energy_with_fermi_level_at_valence_band_top_eV": {"+2": -3.81, "+1": -2.23, "0": 0.79, "-1": 5.31, "-2": 12.72, "-3": 20.55}, "formation_energy_with_fermi_level_in_mid_gap_eV": 0.79, "growth_for_these_energies": {"favours_the_defect": "most", "chemical_potentials_from_elements_at_0_K_eV": {"Ru": 0.0, "Al": -5.72}, "in_equilibrium_with": ["elemental Ru", "solid RuO₂ from the Materials Project", "solid MgO from the Materials Project"]}, "unpaired_electrons": {"+2": 3, "+1": 2, "0": 1, "-1": 0}, "capture_of_a_carrier": {"charge_before": 1, "captures": "electron", "zero_phonon_line_eV": 4.17, "relaxation_energy_eV": 0.95, "mean_phonon_energy_meV": 86, "huang_rhys_factor": 10.9, "classical_barrier_to_nonradiative_capture_eV": 2.75, "emission_peak_if_radiative_eV": 3.22, "emission_width_at_300_K_eV": 0.7}}, "bader_charges": {"method": "Bader's partition of r²SCAN's density in our DFT code, on VASP's structures and spins, in units of e. They are usually much smaller than formal charges.", "by_the_cell's_charge": {"+2": {"guest": 2.16, "atom_that_it_replaces": 2.59, "nearest_neighbours": [{"element": "O", "count": 6, "mean_charge": -1.41, "in_the_perfect_crystal": -1.73}]}, "+1": {"guest": 1.85, "atom_that_it_replaces": 2.59, "nearest_neighbours": [{"element": "O", "count": 6, "mean_charge": -1.48, "in_the_perfect_crystal": -1.73}]}, "0": {"guest": 1.45, "atom_that_it_replaces": 2.59, "nearest_neighbours": [{"element": "O", "count": 6, "mean_charge": -1.55, "in_the_perfect_crystal": -1.73}]}, "−1": {"guest": 0.97, "atom_that_it_replaces": 2.59, "nearest_neighbours": [{"element": "O", "count": 6, "mean_charge": -1.61, "in_the_perfect_crystal": -1.73}]}}}, "second_code": {"method": "Our DFT code repeated the stable states in r²SCAN as single points on VASP's structures and spins, with its own PAW files and its own energies of the elements. It then searched each for a lower electronic state, with the spin free and the atoms held. The structures, the band edges, any change in a larger supercell and any hydrogen-like estimate are taken from the first calculation, so those aren't checked.", "levels_above_valence_band": {"(+2/+1)": {"VASP_eV": 1.58, "dft_eV": 1.63, "difference_as_percent_of_the_gap": 0.7}, "(+1/0)": {"VASP_eV": 3.01, "dft_eV": 3.06, "difference_as_percent_of_the_gap": 0.7}, "(0/−1)": {"VASP_eV": 4.53, "dft_eV": 4.58, "difference_as_percent_of_the_gap": 0.8}}, "formation_energy_from_the_elements_in_mid_gap": {"VASP_eV": 6.65, "dft_eV": 6.51, "difference_as_percent": -2.2}, "search_by_charge": {"+2": "It found no state more than 0.05 eV lower.", "+1": "It found no state more than 0.05 eV lower.", "0": "It found no state more than 0.05 eV lower.", "−1": "It found no state more than 0.05 eV lower."}}, "g0w0": {"method": "Our DFT code ran G₀W₀ from r²SCAN, without spin–orbit coupling, on the host's own cell, with a k-mesh of 3×3×3, and on the defect's closed shells, with the supercell's 84 sites and one k-point. A closed shell's quasiparticle gives the level with the atoms held, and our own code corrects that for the cell's size, taking its charge as a point. VASP's energy of the relaxation that follows is added where an electron leaves, and subtracted where one arrives. A level that takes several electrons at once is the mean of its steps. These levels weren't converged in the cell's size or checked against measurements, and a d or f level can depend strongly on the functional from which G₀W₀ starts.", "host's_gap_eV": 8.76, "levels": {"(0/−1)": {"r²SCAN's_level_as_percent_of_HSE06's_gap": 63, "G₀W₀'s_level_above_its_valence_band_eV": 5.43, "as_percent_of_its_gap": 62, "steps": [{"from_charge": -1, "to_charge": 0, "G₀W₀'s_level_with_the_atoms_held_eV": 4.3, "r²SCAN's_relaxation_energy_eV": 1.17, "change_in_a_larger_supercell_eV": -0.04}]}}}}, "HSE06": {"method": {"name": "HSE06 supercell at one k-point, with the atoms relaxed from where r²SCAN left them after a search in PBEsol, and corrected for its size, with r²SCAN's changes of energy in a larger supercell of 182 atoms", "program": "Our DFT code, after the semilocal runs in VASP 6.6.1, with our own scripts for the search, the relaxations and the size correction", "known_error": "As it's run here, against 33 measured levels of 4d and 5d metals on a site (21 in Si or Ge), this method was 0.12 eV off on average, or 10% of the gap (32% at worst), and mostly too high, where guessing mid-gap is 26% off. Any that it didn't find in the gap (6) count as at its edge. That passed our mark. The tests of the method as it's run here weren't blind: the calculation, and our rules for which values count, were refined after results on those cases had been seen, though nothing was fitted to them."}, "values": {"host_band_gap_eV": 7.18, "stable_charges": [2, 1, 0, -1], "further_charges_may_be_stable": true, "transition_levels": [{"charges": "+2/+1", "above_valence_band_eV": 1.2, "below_conduction_band_eV": 5.98}, {"charges": "+1/0", "above_valence_band_eV": 2.78, "below_conduction_band_eV": 4.4}, {"charges": "0/-1", "above_valence_band_eV": 4.42, "below_conduction_band_eV": 2.76}], "capture_of_a_carrier": {"charge_before": 1, "captures": "electron", "zero_phonon_line_eV": 4.4, "relaxation_energy_eV": 1.01, "mean_phonon_energy_meV": 88, "huang_rhys_factor": 11.5, "classical_barrier_to_nonradiative_capture_eV": 2.83, "emission_peak_if_radiative_eV": 3.39, "emission_width_at_300_K_eV": 0.73}}}, "DD-RSH-CAM": {"method": {"name": "DD-RSH-CAM supercell at one k-point, with the atoms relaxed from where r²SCAN left them after a search in PBEsol, and corrected for its size, with r²SCAN's changes of energy in a larger supercell of 182 atoms", "program": "Our DFT code, after the semilocal runs in VASP 6.6.1, with our own scripts for the search, the relaxations and the size correction", "known_error": "As it's run here, against 31 measured levels of 4d and 5d metals on a site (21 in Si or Ge), this method was 0.17 eV off on average, or 13% of the gap (32% at worst), and mostly too high, where guessing mid-gap is 25% off. Any that it didn't find in the gap (6) count as at its edge. That passed our mark. It gave no value for 2 more. The tests of the method as it's run here weren't blind: the calculation, and our rules for which values count, were refined after results on those cases had been seen, though nothing was fitted to them."}, "values": {"host_band_gap_eV": 9.23, "stable_charges": [2, 1, 0, -1, -2], "further_charges_may_be_stable": true, "transition_levels": [{"charges": "+2/+1", "above_valence_band_eV": 2.31, "below_conduction_band_eV": 6.92}, {"charges": "+1/0", "above_valence_band_eV": 4.01, "below_conduction_band_eV": 5.23}, {"charges": "0/-1", "above_valence_band_eV": 5.78, "below_conduction_band_eV": 3.46}, {"charges": "-1/-2", "above_valence_band_eV": 8.85, "below_conduction_band_eV": 0.38}], "capture_of_a_carrier": {"charge_before": 1, "captures": "electron", "zero_phonon_line_eV": 5.23, "relaxation_energy_eV": 1.08, "mean_phonon_energy_meV": 91, "huang_rhys_factor": 11.9, "classical_barrier_to_nonradiative_capture_eV": 3.97, "emission_peak_if_radiative_eV": 4.15, "emission_width_at_300_K_eV": 0.76}}}}, "agreement": "The functionals r²SCAN, HSE06 and DD-RSH-CAM agree that this defect can turn positive (a donor level) or negative (an acceptor level), but not on its charges: in r²SCAN and HSE06 it is stable at a charge of +2, +1, 0 and −1; in DD-RSH-CAM at +2, +1, 0, −1 and −2. A level counts here however deep it is, and needn't dope the crystal. Further charges may be stable in each. Of the levels that can be compared, (+2/+1) differs most: r²SCAN, HSE06 and DD-RSH-CAM put it 22%, 17% and 25% of the way up their gaps, and differ by 8% of the gap. These results aren't independent: the hybrids start from r²SCAN's structures and spins, or from each other's, and try no other charge, and r²SCAN takes HSE06's band edges.", "formation_energy_from_the_elements_in_mid_gap": {"about": "The guest comes from its element at 0 K, and any atom that it replaces returns to its own, so no compound limits their chemical potentials. The Fermi level is in the middle of HSE06's gap, and each method has its own lowest charge there. The elements have r²SCAN's structures and magnetic orders in each method, but for weak moments and moves worth under 0.05 eV, and any change that r²SCAN found in a larger supercell is added in each. Unless it's noted otherwise, the r²SCAN and rev-vdW-DF2 values are VASP's, shifted by our DFT code's difference from it on single points in r²SCAN. The HSE06 value comes from the same code and supercells as its levels, with no dispersion forces. The rev-vdW-DF2 value comes from single points in VASP on r²SCAN's structures and spins, at each charge within 0.5 eV of the lowest in r²SCAN. HSE06's and rev-vdW-DF2's formation energies haven't been checked against measurements. HSE06's value rests on elemental Ru, and a hybrid is poorly suited to a metal with partly filled d bands.", "r²SCAN": {"program": "VASP, shifted towards our DFT code", "charge": 0, "energy_eV": 6.51}, "HSE06": {"program": "our DFT code", "charge": 0, "energy_eV": 5.86, "by_charge_with_fermi_level_at_valence_band_top_eV": {"+2": 1.88, "+1": 3.08, "0": 5.86, "−1": 10.28}}, "rev-vdW-DF2": {"program": "VASP, shifted towards our DFT code", "charge": 0, "energy_eV": 6.72}, "agreement": {"on_the_sign": "they agree", "spread_eV": 0.86, "spread_as_percent_of_the_mean_size": 14}}, "explaining_quantities": {"about": "These are for the first supercell, and the charges that came out stable, except those whose energy is only an estimate. Each functional relaxes from the last one's structure, and stops once it's predicted to gain under 8 meV more (16 in r²SCAN, after its first step), so distances may be a few hundredths of an Å off its own minimum, or still the last one's. One k-point can split bonds that should be equal, by as much as 6% for a soft centre in a narrow gap, and so a splitting of that size doesn't show a real distortion. A guest's move off its site may be false too. Orbitals are Kohn–Sham ones at the supercell's one k-point, which misses the band edges, and count from that functional's own valence-band top with no correction for the cell's charge, so they aren't transition levels. The nearest atoms needn't all be bonded.", "host_band_edges_on_r²SCAN's_structure_with_the_mean_potentials_aligned": {"r²SCAN": {"valence_band_top_eV": 0.0, "conduction_band_bottom_eV": 6.2}, "HSE06": {"valence_band_top_eV": -0.86, "conduction_band_bottom_eV": 6.32}}, "host_static_permittivity_in_r²SCAN_principal_values": [8.0, 8.0, 8.0], "r²SCAN": {"moments_and_shares": "within VASP's atomic spheres", "nearest_atoms_of_the_replaced_atom_Å": {"O": [1.92, 1.92, 1.92, 1.92, 1.92, 1.92]}, "by_charge": {"+2": {"nearest_atoms_Å": {"O": [1.95, 1.95, 1.95, 1.95, 1.96, 1.96]}, "guest_off_its_site_Å": 0.0, "largest_move_of_a_host_atom_Å": 0.09, "the_cell's_moment_μB": 3, "moment_on_the_guest_μB": 2.18, "highest_filled_orbital": {"eV": -0.12, "percent_on_the_guest": 0}, "lowest_empty_orbital": {"eV": 1.27, "percent_on_the_guest": 75}}, "+1": {"nearest_atoms_Å": {"O": [1.97, 1.98, 2.0, 2.01, 2.04, 2.04]}, "guest_off_its_site_Å": 0.01, "largest_move_of_a_host_atom_Å": 0.13, "the_cell's_moment_μB": 2, "moment_on_the_guest_μB": 1.63, "highest_filled_orbital": {"eV": 1.46, "percent_on_the_guest": 78}, "lowest_empty_orbital": {"eV": 2.19, "percent_on_the_guest": 79}}, "0": {"nearest_atoms_Å": {"O": [2.05, 2.05, 2.05, 2.05, 2.09, 2.11]}, "guest_off_its_site_Å": 0.01, "largest_move_of_a_host_atom_Å": 0.2, "the_cell's_moment_μB": 1, "moment_on_the_guest_μB": 0.88, "highest_filled_orbital": {"eV": 2.5, "percent_on_the_guest": 82}, "lowest_empty_orbital": {"eV": 3.29, "percent_on_the_guest": 86}}, "-1": {"nearest_atoms_Å": {"O": [2.13, 2.13, 2.14, 2.14, 2.14, 2.14]}, "guest_off_its_site_Å": 0.0, "largest_move_of_a_host_atom_Å": 0.24, "the_cell's_moment_μB": 0, "highest_filled_orbital": {"eV": 3.56, "percent_on_the_guest": 89}, "lowest_empty_orbital": {"eV": 6.55, "percent_on_the_guest": 77}}}}, "HSE06": {"moments_and_shares": "Hirshfeld's and Voronoi's, in our DFT code", "nearest_atoms_of_the_replaced_atom_Å": {"O": [1.92, 1.92, 1.92, 1.92, 1.92, 1.92]}, "by_charge": {"+2": {"nearest_atoms_Å": {"O": [1.93, 1.93, 1.93, 1.93, 1.93, 1.93]}, "guest_off_its_site_Å": 0.0, "largest_move_of_a_host_atom_Å": 0.09, "the_cell's_moment_μB": 3, "moment_on_the_guest_μB": 2.13, "highest_filled_orbital": {"eV": -0.13, "percent_on_the_guest": 0}, "lowest_empty_orbital": {"eV": 2.55, "percent_on_the_guest": 65}}, "+1": {"nearest_atoms_Å": {"O": [1.95, 1.95, 2.0, 1.99, 2.0, 2.0]}, "guest_off_its_site_Å": 0.01, "largest_move_of_a_host_atom_Å": 0.09, "the_cell's_moment_μB": 2, "moment_on_the_guest_μB": 1.56, "highest_filled_orbital": {"eV": 1.19, "percent_on_the_guest": 63}, "lowest_empty_orbital": {"eV": 3.66, "percent_on_the_guest": 69}}, "0": {"nearest_atoms_Å": {"O": [2.03, 2.03, 2.03, 2.03, 2.07, 2.09]}, "guest_off_its_site_Å": 0.01, "largest_move_of_a_host_atom_Å": 0.18, "the_cell's_moment_μB": 1, "moment_on_the_guest_μB": 0.84, "highest_filled_orbital": {"eV": 2.3, "percent_on_the_guest": 69}, "lowest_empty_orbital": {"eV": 4.89, "percent_on_the_guest": 75}}, "-1": {"nearest_atoms_Å": {"O": [2.11, 2.11, 2.11, 2.11, 2.11, 2.11]}, "guest_off_its_site_Å": 0.0, "largest_move_of_a_host_atom_Å": 0.21, "the_cell's_moment_μB": 0, "highest_filled_orbital": {"eV": 3.55, "percent_on_the_guest": 77}, "lowest_empty_orbital": {"eV": 8.04, "percent_on_the_guest": 4}}}}, "DD-RSH-CAM": {"moments_and_shares": "Hirshfeld's and Voronoi's, in our DFT code", "nearest_atoms_of_the_replaced_atom_Å": {"O": [1.91, 1.91, 1.91, 1.91, 1.91, 1.91]}, "by_charge": {"+2": {"nearest_atoms_Å": {"O": [1.92, 1.92, 1.92, 1.92, 1.92, 1.92]}, "guest_off_its_site_Å": 0.0, "largest_move_of_a_host_atom_Å": 0.09, "the_cell's_moment_μB": 3, "moment_on_the_guest_μB": 2.32, "highest_filled_orbital": {"eV": -0.14, "percent_on_the_guest": 0}, "lowest_empty_orbital": {"eV": 5.08, "percent_on_the_guest": 68}}, "+1": {"nearest_atoms_Å": {"O": [1.94, 1.94, 1.98, 1.99, 1.99, 1.99]}, "guest_off_its_site_Å": 0.01, "largest_move_of_a_host_atom_Å": 0.09, "the_cell's_moment_μB": 2, "moment_on_the_guest_μB": 1.66, "highest_filled_orbital": {"eV": 0.91, "percent_on_the_guest": 59}, "lowest_empty_orbital": {"eV": 6.33, "percent_on_the_guest": 70}}, "0": {"nearest_atoms_Å": {"O": [2.03, 2.03, 2.03, 2.03, 2.05, 2.05]}, "guest_off_its_site_Å": 0.0, "largest_move_of_a_host_atom_Å": 0.15, "the_cell's_moment_μB": 1, "moment_on_the_guest_μB": 0.88, "highest_filled_orbital": {"eV": 2.15, "percent_on_the_guest": 66}, "lowest_empty_orbital": {"eV": 7.75, "percent_on_the_guest": 75}}, "-1": {"nearest_atoms_Å": {"O": [2.1, 2.1, 2.11, 2.11, 2.11, 2.11]}, "guest_off_its_site_Å": 0.0, "largest_move_of_a_host_atom_Å": 0.21, "the_cell's_moment_μB": 0, "highest_filled_orbital": {"eV": 3.4, "percent_on_the_guest": 77}, "lowest_empty_orbital": {"eV": 10.16, "percent_on_the_guest": 1}}, "-2": {"nearest_atoms_Å": {"O": [2.16, 2.16, 2.16, 2.16, 2.44, 2.44]}, "guest_off_its_site_Å": 0.0, "largest_move_of_a_host_atom_Å": 0.55, "the_cell's_moment_μB": 1, "moment_on_the_guest_μB": 0.84, "highest_filled_orbital": {"eV": 5.21, "percent_on_the_guest": 68}, "lowest_empty_orbital": {"eV": 10.15, "percent_on_the_guest": 4}}}}}, "structure": {"host": {"relaxed_in": "r²SCAN", "relaxed_by": "our DFT code", "origin_choice": 2, "cell": {"a": 8.085}, "sites": [["Mg", "8a", 0.125, 0.125, 0.125], ["Al", "16d", 0.5, 0.5, 0.5], ["O", "32e", 0.2636, 0.2636, 0.2636]], "starting_structure": "a measured one from the Crystallography Open Database"}, "defect_in_r²SCAN": {"supercell_vectors_Å": [[-8.085, -4.042, 4.042], [-4.042, 4.042, 8.085], [-4.042, 8.085, -4.042]], "the_16_nearest_atoms_from_the_guest_by_charge_Å": {"+2": [["O", -1.95, -0.11, -0.11], ["O", -0.11, -1.95, -0.11], ["O", -0.11, -0.11, -1.95], ["O", 0.11, 0.11, 1.95], ["O", 1.95, 0.11, 0.11], ["O", 0.12, 1.95, 0.11], ["Al", -2.09, -2.08, -0.01], ["Al", -2.08, 0.0, -2.09], ["Al", -0.01, -2.08, -2.09], ["Al", 2.09, 0.01, 2.09], ["Al", 0.01, 2.09, 2.09], ["Al", 2.09, 2.09, 0.01], ["O", -1.89, -1.89, -1.9], ["O", 1.9, 1.9, 1.9], ["Mg", 1.05, -3.07, 1.05], ["Mg", -1.05, 3.07, -1.05]], "+1": [["O", -0.14, -0.14, -1.96], ["O", 0.13, 0.13, 1.97], ["O", 0.15, 1.99, 0.14], ["O", -0.16, -2.0, -0.14], ["O", 2.03, 0.15, 0.14], ["O", -2.03, -0.16, -0.14], ["Al", 2.08, 2.07, 0.02], ["Al", -2.08, -0.02, -2.06], ["Al", 2.08, 0.01, 2.06], ["Al", 0.02, 2.08, 2.07], ["Al", -0.02, -2.08, -2.07], ["Al", -2.08, -2.08, -0.02], ["O", 1.92, 1.91, 1.93], ["O", -1.93, -1.92, -1.92], ["Mg", -1.03, 3.04, -1.02], ["Mg", 1.03, 1.03, -3.05]], "0": [["O", -0.15, -0.18, -2.03], ["O", 0.15, 0.16, 2.04], ["O", 2.04, 0.16, 0.15], ["O", -2.04, -0.18, -0.15], ["O", 0.18, 2.08, 0.18], ["O", -0.18, -2.09, -0.18], ["Al", 0.03, 2.06, 2.06], ["Al", 2.06, 2.06, 0.03], ["Al", -2.06, -0.04, -2.06], ["Al", 2.06, 0.03, 2.06], ["Al", -0.03, -2.08, -2.06], ["Al", -2.06, -2.08, -0.03], ["Mg", -1.01, 3.03, -1.01], ["Mg", 1.01, 1.01, -3.03], ["Mg", -3.03, 1.01, 1.02], ["Mg", 3.03, -1.03, -1.01]], "-1": [["O", -2.11, -0.2, -0.2], ["O", 0.2, 0.2, 2.11], ["O", -0.19, -0.2, -2.12], ["O", -0.19, -2.12, -0.2], ["O", 2.12, 0.2, 0.19], ["O", 0.2, 2.12, 0.19], ["Al", -2.05, -0.04, -2.05], ["Al", 2.05, 0.05, 2.05], ["Al", -2.05, -2.05, -0.04], ["Al", 0.04, 2.06, 2.05], ["Al", -0.03, -2.05, -2.06], ["Al", 2.06, 2.06, 0.03], ["Mg", -3.0, 1.01, 1.0], ["Mg", -0.99, -1.01, 3.0], ["Mg", 1.0, 1.01, -3.01], ["Mg", 3.01, -1.01, -1.0]]}}}, "notes": {"on all the methods": ["Charges from +2 to −3 were calculated, in a supercell of 84 atoms whose images lie 9.9 Å apart. There, at one mean-value k-point, away from Γ, VASP relaxed 64 defect structures with PBEsol, and then, with r²SCAN, the best at each charge that the defect held. A relaxation stops, often at its first step in the second functional, once it is predicted to gain under 4 meV more in the first or 8 meV in the second (16 after its first step), and that gain is counted. One that runs out of steps may have up to 50 meV left. The size correction (after Kumagai and Oba) uses a static permittivity of 8.0. Of the structures in PBEsol, 28 began from random distortions, at charges of +2, +1, 0, −1 and −2. Where PBEsol left other forms near the best there, the lowest few were relaxed in r²SCAN too. Last, seven in PBEsol began from the best structure of a nearby charge. That stage found no clearly lower state that is counted.", "Only the nearest neighbours are listed, so longer bonds may be left out.", "Every value leaves out spin–orbit coupling, which in r²SCAN hardly changes the host's gap.", "The host was relaxed with its symmetry kept. On a coarser k-mesh that both codes took, VASP's gap with the supercell's PAW files differs from our DFT code's in HSE06 by −0.018 eV (−0.3%), and in DD-RSH-CAM by −0.079 eV (−0.9%). The conduction-band bottom is set by our DFT code's gap, so depths below it from VASP's cells would change by as much against VASP's own.", "DD-RSH-CAM's share of exact exchange comes from the electronic permittivity in r²SCAN, and wasn't made self-consistent. Fitted to the screening in the random-phase approximation on r²SCAN's bands, its inverse range is 1.50 Å⁻¹.", "The search can still miss a lower structure. In 91 settled defects of a random sample, twelve further random starting structures at each charge that they held lowered the least energy at some Fermi level by over 0.1 eV in 11, in r²SCAN's first supercell. The median of those falls was 0.4 eV (17% of the gap), and the largest 1.9 eV. Counting unstable charges too, 27 of 424 states fell by over 0.1 eV. This record's values include no such further random structures.", "To scale any error here, 0.1 eV is 1.4% of this crystal's gap in HSE06. The tests and other runs of ours that the methods' notes cite mostly used earlier builds of the programs."], "on r²SCAN": ["Aligned by the mean electrostatic potential, HSE06's valence-band top lies 0.86 eV below r²SCAN's, and its conduction-band bottom 0.11 eV above r²SCAN's, whose gap is 6.20 eV with the supercell's settings. Unless it is said below, a deep level stays put while those edges move, so its depth changes by that edge's shift.", "With r²SCAN, VASP also relaxed the states that are stable or nearly so in a larger supercell, of 182 atoms whose images lie 12.8 Å apart, and corrected them likewise. That changed their energies by −0.11 eV at +2, −0.05 eV at +1, −0.04 eV at 0, −0.08 eV at −1 and −0.14 eV at −2. The results include those changes, while the structures and the relaxation that follows a capture are the first cell's. Any other charge takes the change of the nearest one that was repeated. Counting from the valence-band top, the first cell alone gave (+2/+1) at 1.52 eV; (+1/0) at 3.00 eV; (0/−1) at 4.57 eV.", "At a charge of −1, it has 6 O at 2.14 Å, where Al had 6 O at 1.92 Å. At a charge of 0, with one unpaired electron and 87% of the atoms' spin on one Ru, it has 6 O at 2.05 to 2.11 Å, where Al had 6 O at 1.92 Å. At a charge of +1, with two unpaired electrons and 84% of the atoms' spin on one Ru, it has 6 O at 1.97 to 2.04 Å, where Al had 6 O at 1.92 Å. At a charge of +2, with three unpaired electrons and 76% of the atoms' spin on one Ru, it has 6 O at 1.95 Å, where Al had 6 O at 1.92 Å.", "At a charge of +1 the defect can capture an electron from the conduction-band bottom, which frees 4.17 eV. The atoms then move, by 1.0 amu^½ Å in mass-weighted distance, and give 0.95 eV to phonons, so the emission peaks at 3.22 eV. Of that relaxation, 0.47 eV is the correction for the cell's size, mostly for the ions' polarisation beyond it. The motion and its forces are only those within the cell. By the forces that set off that motion, the phonons' mean energy is 86 meV, and so the Huang–Rhys factor is 11. That makes the band 0.67 eV wide at half its height in the cold, and 0.70 eV at 300 K. The two states' parabolas cross 2.8 eV up, which is the classical barrier to capture without light. Any error in HSE06's gap passes into these energies. Stiff modes rule the phonons' mean energy, so the Huang–Rhys factor is a lower bound. This isn't the light of a transition within Ru's own d or f shells, which wasn't calculated. In our tests of an earlier version of this method in GaN, emission peaks were 0.15 to 0.9 eV too low, or 4 to 26% of its gap.", "Where Ru has a partly filled d or f shell, its levels are less sure, since r²SCAN misplaces such a shell. The search stops at a charge of +2, though the defect may have more electrons to lose. So a level may be missing, and the formation energy too high where the Fermi level is low. Runs beyond it were made, but some didn't settle or moved atoms too far out for this cell.", "O₂ is taken as no richer than at 1000 K and 1 bar, and all else is at 0 K. With the Fermi level less than 2.23 eV above the valence-band top, or less than 1.87 eV below the conduction-band bottom, its energy is below zero, so it would form until it had pushed the Fermi level back.", "The size correction reaches 2.0 eV in the first supercell, so the energy at a charge of −3 is less sure. HSE06 often makes so wide a gap too narrow, by a few tenths of an eV or, in the widest, by over 2 eV, so levels may lie further from one edge or both than is given, and one just inside the true gap may be missed. The edges' error also passes into the formation energies of charged states, and of those with a shallow or localised carrier.", "The chemical potentials rest on energies at 0 K in r²SCAN, by our DFT code, of the elements, the host and any competing phases, each relaxed within its symmetry and searched for lower magnetic states in small cells. Those phases were picked from lists of known and predicted crystals by earlier calculations and learned potentials' estimates, so one may have been missed. Unmeasured cells that seem to be only the host with a little of the guest weren't counted."], "on HSE06": ["Our DFT code then relaxed the perfect cell and six of the defect's structures in HSE06, on the same lattice. The perfect cell's atoms hardly moved. The valence-band top and the gap of 7.18 eV are HSE06's by our DFT code for the crystal's own cell, whose atoms were relaxed likewise, but on a k-mesh and with its symmetry kept. That hardly changed the gap.", "At each structure's end our DFT code searched for a lower electronic state, with the net spin free. The atoms were held in that search, so it can miss a state that is lower only once they have moved. For the states that count it found none more than 0.03 eV lower.", "With r²SCAN, VASP also relaxed the states that are stable or nearly so in a larger supercell, of 182 atoms whose images lie 12.8 Å apart, and corrected them likewise. That changed their energies by −0.11 eV at +2, −0.05 eV at +1, −0.04 eV at 0, −0.08 eV at −1 and −0.14 eV at −2. HSE06 wasn't run in that cell, and its energies at those charges are given the same changes. Any other charge takes the change of the nearest one that was repeated.", "As the Fermi level rises through the gap, the defect's charge goes from +2 to +1, then 0, then −1. (+2/+1) lies 1.20 eV above the valence-band top and 5.98 eV below the conduction-band bottom. (+1/0) lies 2.78 eV above the valence-band top and 4.40 eV below the conduction-band bottom. (0/−1) lies 4.42 eV above the valence-band top and 2.76 eV below the conduction-band bottom.", "Counting from the valence-band top, the study from r²SCAN's energies, in the same gap, has (+2/+1) at 1.58 eV; (+1/0) at 3.01 eV; (0/−1) at 4.53 eV.", "At a charge of −1, it has 6 O at 2.11 Å, where Al had 6 O at 1.92 Å. At a charge of 0, with one unpaired electron and 82% of the atoms' spin on one Ru, it has 6 O at 2.03 to 2.09 Å, where Al had 6 O at 1.92 Å. At a charge of +1, with two unpaired electrons and 78% of the atoms' spin on one Ru, it has 6 O at 1.95 to 2.00 Å, where Al had 6 O at 1.92 Å. At a charge of +2, with three unpaired electrons and 71% of the atoms' spin on one Ru, it has 6 O at 1.93 Å, where Al had 6 O at 1.92 Å.", "The defect's own relaxation in HSE06 gained 0.05 eV at +2, 0.06 eV at +1, 0.05 eV at 0, 0.04 eV at −1, 0.02 eV at −2 and 0.02 eV at −3.", "At a charge of +1 the defect can capture an electron from the conduction-band bottom, which frees 4.40 eV. The atoms then move, by 1.0 amu^½ Å in mass-weighted distance, and give 1.01 eV to phonons, so the emission peaks at 3.39 eV. Of that relaxation, 0.47 eV is the correction for the cell's size, mostly for the ions' polarisation beyond it. The motion and its forces are only those within the cell. By the forces that set off that motion, the phonons' mean energy is 88 meV, and so the Huang–Rhys factor is 11. That makes the band 0.71 eV wide at half its height in the cold, and 0.73 eV at 300 K. The two states' parabolas cross 2.8 eV up, which is the classical barrier to capture without light. Any error in HSE06's gap passes into these energies. Stiff modes rule the phonons' mean energy, so the Huang–Rhys factor is a lower bound. This isn't the light of a transition within Ru's own d or f shells, which wasn't calculated. This hybrid's light, as it's calculated here, wasn't checked against measurement.", "Where Ru has a partly filled d or f shell, its levels are less sure, since its starting structures and spins come from semilocal functionals, and a hybrid too can misplace such a shell. The search stops at a charge of +2, though the defect may have more electrons to lose. So a level may be missing where the Fermi level is low. Runs beyond it were made, but some didn't settle or moved atoms too far out for this cell.", "HSE06 often makes so wide a gap too narrow, by a few tenths of an eV or, in the widest, by over 2 eV, so levels may lie further from one edge or both than is given, and one just inside the true gap may be missed."], "on DD-RSH-CAM": ["Our DFT code then relaxed the perfect cell and six of the defect's structures in DD-RSH-CAM, on the same lattice. The perfect cell's atoms moved by up to 0.01 Å, which gained 0.05 eV, and the defect's structures were given the same moves beforehand. The valence-band top and the gap of 9.24 eV are DD-RSH-CAM's by our DFT code for the crystal's own cell, whose atoms were relaxed likewise, but on a k-mesh and with its symmetry kept. That narrowed the gap by 0.02 eV. DD-RSH-CAM's share of exact exchange falls from 100% at short range to 34% at long range, which is the inverse of the crystal's electronic permittivity, and is half way between at 0.3 Å.", "At each structure's end our DFT code searched for a lower electronic state, with the net spin free. The atoms were held in that search, so it can miss a state that is lower only once they have moved. For the states that count it found none more than 0.03 eV lower.", "With r²SCAN, VASP also relaxed the states that are stable or nearly so in a larger supercell, of 182 atoms whose images lie 12.8 Å apart, and corrected them likewise. That changed their energies by −0.11 eV at +2, −0.05 eV at +1, −0.04 eV at 0, −0.08 eV at −1 and −0.14 eV at −2. DD-RSH-CAM wasn't run in that cell, and its energies at those charges are given the same changes. Any other charge takes the change of the nearest one that was repeated.", "As the Fermi level rises through the gap, the defect's charge goes from +2 to +1, then 0, then −1, then −2. (+2/+1) lies 2.31 eV above the valence-band top and 6.92 eV below the conduction-band bottom. (+1/0) lies 4.01 eV above the valence-band top and 5.23 eV below the conduction-band bottom. (0/−1) lies 5.78 eV above the valence-band top and 3.46 eV below the conduction-band bottom. (−1/−2) lies 8.85 eV above the valence-band top and 0.38 eV below the conduction-band bottom.", "Counting from the valence-band top, the study from r²SCAN's energies, in HSE06's gap of 7.2 eV, has (+2/+1) at 1.58 eV; (+1/0) at 3.01 eV; (0/−1) at 4.53 eV. That puts (+2/+1) 5.60 eV, (+1/0) 4.17 eV and (0/−1) 2.66 eV below HSE06's conduction-band bottom.", "At a charge of −1, it has 6 O at 2.11 Å, where Al had 6 O at 1.91 Å. At a charge of 0, with one unpaired electron and 88% of the atoms' spin on one Ru, it has 6 O at 2.03 to 2.05 Å, where Al had 6 O at 1.91 Å. At a charge of −2, with one unpaired electron and 83% of the atoms' spin on one Ru, it has 6 O at 2.16 to 2.44 Å, where Al had 6 O at 1.91 Å. At a charge of +1, with two unpaired electrons and 83% of the atoms' spin on one Ru, it has 6 O at 1.94 to 1.99 Å, where Al had 6 O at 1.91 Å. At a charge of +2, with three unpaired electrons and 78% of the atoms' spin on one Ru, it has 6 O at 1.92 Å, where Al had 6 O at 1.91 Å.", "The defect's own relaxation in DD-RSH-CAM gained 0.10 eV at +2, 0.10 eV at +1, 0.07 eV at 0, 0.04 eV at −1, 0.03 eV at −2 and 0.03 eV at −3.", "At a charge of +1 the defect can capture an electron from the conduction-band bottom, which frees 5.23 eV. The atoms then move, by 0.9 amu^½ Å in mass-weighted distance, and give 1.08 eV to phonons, so the emission peaks at 4.15 eV. Of that relaxation, 0.48 eV is the correction for the cell's size, mostly for the ions' polarisation beyond it. The motion and its forces are only those within the cell. By the forces that set off that motion, the phonons' mean energy is 91 meV, and so the Huang–Rhys factor is 12. That makes the band 0.74 eV wide at half its height in the cold, and 0.76 eV at 300 K. The two states' parabolas cross 4.0 eV up, which is the classical barrier to capture without light. Any error in DD-RSH-CAM's gap passes into these energies. Stiff modes rule the phonons' mean energy, so the Huang–Rhys factor is a lower bound. This isn't the light of a transition within Ru's own d or f shells, which wasn't calculated. This hybrid's light, as it's calculated here, wasn't checked against measurement.", "Where Ru has a partly filled d or f shell, its levels are less sure, since its starting structures and spins come from semilocal functionals, and a hybrid too can misplace such a shell. The search stops at a charge of +2, though the defect may have more electrons to lose. So a level may be missing where the Fermi level is low. Runs beyond it were made, but some didn't settle or moved atoms too far out for this cell.", "In our tests on oxides of Zn, Cd or main-group metals, DD-RSH-CAM's gap was usually wider than the measured one, in nine of them by 0.7 eV on average. So this gap may be too wide, and levels may lie nearer one edge or both than is given."]}, "run_times": ["HSE06 single point, with a search for lower states, in our DFT code, 2 runs (84 atoms): 163 to 804 s each on 8 vCPUs (AMD EPYC).", "HSE06 relaxation, with a search for lower states, in our DFT code, 7 runs (84 atoms): 75 to 1,991 s each on 8 vCPUs (AMD EPYC, Intel Xeon).", "HSE06 band edges of the host in our DFT code (14 atoms): 12 s on 16 vCPUs (AMD EPYC).", "HSE06 relaxation of the host's own cell in our DFT code (14 atoms): 20 s on 8 vCPUs (AMD EPYC).", "HSE06 band edges of the host in our DFT code (14 atoms): 80 s on 8 vCPUs (Intel Xeon).", "DD-RSH-CAM single point, with a search for lower states, in our DFT code, 2 runs (84 atoms): 335 to 4,978 s each on 8 vCPUs (AMD EPYC, Intel Xeon).", "DD-RSH-CAM relaxation, with a search for lower states, in our DFT code, 7 runs (84 atoms): 305 to 4,410 s each on 8 vCPUs (AMD EPYC, Intel Xeon).", "DD-RSH-CAM band edges of the host in our DFT code (14 atoms): 18 s on 16 vCPUs (AMD EPYC).", "DD-RSH-CAM relaxation of the host's own cell in our DFT code (14 atoms): 108 s on 8 vCPUs (Intel Xeon).", "DD-RSH-CAM band edges of the host in our DFT code (14 atoms): 52 s on 8 vCPUs (AMD EPYC).", "HSE06 single point of a reference in our DFT code, 2 runs (1 to 2 atoms): 11 to 45 s each on 8 vCPUs (AMD EPYC).", "r²SCAN single point, with a search for lower states, in our DFT code, 5 runs (84 atoms): 34 to 203 s each on 8 vCPUs (AMD EPYC, Intel Xeon).", "r²SCAN single point of a reference in our DFT code, 2 runs (1 to 2 atoms): 3 to 10 s each on 8 vCPUs (AMD EPYC).", "G₀W₀ of the host in our DFT code (14 atoms): 7 s on 16 vCPUs (AMD EPYC).", "G₀W₀ of a doped supercell in our DFT code (84 atoms): 89 s on 16 vCPUs (AMD EPYC)."]}